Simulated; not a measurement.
{"title": "On β-ZrF₄(100), AlCl(CH₃)₂ hands one CH₃ to one Zr atom that has 1 already, and leaves with one of the surface's halogen atoms", "sort": "barrier of a ligand exchange", "process": "A model of a step in thermal atomic layer etching. Materials and reagents are varied systematically, so this pair needn't be a known or workable etch.", "equation": "F* + AlCl(CH₃)₂ → CH₃* + AlFCl(CH₃)", "notation": "A star marks what is bound to the surface. Each gas is the one written molecule, though some would condense or form dimers, as those of Al and Ga do strongly.", "surface": "β-ZrF₄(100). The reacting atom is one of the top Zr atoms, chosen for its low coordination. Before any exchange it has 6 F as neighbours, of which 1 F is terminal. Only paths that hand the ligand to that atom were searched. It already carries 1 CH₃ in place of as many of the surface's F, in the lowest form that a search with the potential and DFT's relaxations found.", "series": [{"series": "On fluorides and fluorinated surfaces, AlCl(CH₃)₂ hands one CH₃ to a metal atom that has 1 already, and leaves with one of the surface's halogen atoms", "what_changes": "the surface", "here": "β-ZrF₄(100)"}, {"series": "On β-ZrF₄(100), AlCl(CH₃)₂ hands one CH₃ after another to one Zr atom", "what_changes": "the number that the atom has already", "here": 1}], "method": {"slab": "The slab was cut from the crystal, at r²SCAN+rVV10's lattice, as a stoichiometric and nonpolar one whose ending the learned potential PET-MAD chose. Both its sides were relaxed in r²SCAN+rVV10 before its lowest atoms were held. For this record DFT relaxed all but the 54 held atoms of the slab's 163 (Zr₃₂CH₃F₁₂₇), in a periodic cell of 12.59 by 12.59 Å at 75° (1.54 nm²) that is 30 Å high.", "dft": "Plane-wave PAW DFT, with a cutoff of 570 eV (around which the plane waves fade out), the Γ point alone, Gaussian smearing of 0.02 eV and a dipole correction. Each gas is one molecule in a box, at the same cutoff. Structures were converged on r²SCAN+rVV10's own forces, to 0.03 eV/Å unless a doubt says otherwise, by our optimiser, in which a learned potential only chooses the next point. Each energy is then a single point with a search for lower electronic states, magnetic ones included. The values in HSE06-D3(BJ), rev-vdW-DF2, RPBE and ωB97M-V are such single points on r²SCAN+rVV10's structures, and not those methods' own minima or saddles. RPBE has no dispersion term, so can put a state that dispersion binds, as it does a large adsorbed molecule, far too high. The values on a finer k-mesh are single points on the same structures.", "search": "Paths were searched with the potential PET-MAD (PET-MAD-S 1.6, learned from r²SCAN without spin), with D3(BJ) added. From 32 choices of reacting atoms it relaxed 319 poses with the bonds half made, tried to climb from 64 of them to saddles, and drove the bonds from 30 other starts, and found 37 paths, repeats included. The choices were of these sorts: Al goes to a bridging F of the same Zr atom; Al goes to a terminal F that isn't bonded to that Zr atom; Al goes to a bridging F that isn't bonded to that Zr atom. 6 of the lowest paths were then tried in the DFT run that was kept. The record gives one that runs downhill from the gas if there is one, and otherwise the lowest, preferring those without side reactions. Each saddle has a negative curvature in DFT, and was followed down on both sides. A lower path, or another reaction altogether, may exist. Any barrier between the gas and the path's start wasn't searched for in DFT. Where a path's products lie above its saddle, it was ranked mostly by their energy in the potential. The potential also searched for deeper bound states, from about 30 starts in which the ligand had already passed. By the potential, none was deep enough for its rise to the products to exceed the path's largest.", "zero_point_terms": "They are harmonic, from the vibrations of 16 atoms at and around the reacting bonds, with all the others held. None is given for a value whose free molecule isn't wholly among those atoms.", "warnings": "The optimiser's points go through the program's interface for dynamics, which can warn of a trajectory's energy whenever the search jumps to an unrelated structure. A real change of electronic state at a given structure shows against its single point, and is then listed as a doubt."}, "known_errors": ["This sort missed our check against the temperatures at which chlorosilanes begin to exchange Cl for F on fluoride powders, which tests only an order. Over 14 cases, the path's highest point over the free reagent in r²SCAN+rVV10 put 16 of 22 like pairs (73%) in the measured order, where the mark was 75% and chance gives 50%. No other reagent or sort of surface was tested. Si(CH₃)₄, which doesn't react, lay above SiCl₄ on 5 of the 5 fluorides that have both values, where the mark was 5 of 6. No single step's measured barrier was found.", "A search with twice the effort and another seed led DFT to a highest saddle or a product over 0.1 eV lower in 8 of 28 repeated cases (by up to 1.19 eV), and to another sort of outcome in 3. On bare oxides alone, it found a lower one in 4 of 7. A finer k-mesh changed 14 cases' energies by 0.003 eV on average (0.4% of their mean size), and by at most 0.01.", "Molecules and crystals passed our check of the changes between like cases, against measured or tabulated enthalpies, which include the vibrations that these energies lack. r²SCAN+rVV10's mean errors, with their shares of the enthalpies' mean size, were 0.17 eV (5%) for 19 sublimations of halides, 0.10 eV (9%) for 13 gaseous dimers and adducts, 0.31 eV (33%) for 9 gas reactions that each exchange two to four F for Cl (half of it from InF₃ alone) and 0.33 eV (35%) for 4 reactions that form gaseous acetylacetonates. In the first two groups its values mostly lie above the enthalpies. On r²SCAN+rVV10's structures the four shares were 4, 8, 50 and 52% in HSE06-D3(BJ); 11, 10, 39 and 46% in rev-vdW-DF2; 43, 42, 41 and 53% in RPBE; 4, 5, 35 and 24% in ωB97M-V.", "Energies are electronic ones, extrapolated to no smearing, with no zero-point, thermal or entropy terms and no spin–orbit coupling. They hold for this slab and coverage, and the slab's size wasn't varied for this case."], "doubts": ["Some of these results are doubtful; see the notes after them."], "reacting_bonds": {"site_and_mechanism": "Al goes to a terminal F that isn't bonded to that Zr atom", "bonds_to_form": ["C166–Zr25", "Al164–F142"], "bonds_to_break": ["Al164–C166"], "bonds_free_to_break_or_stay": ["F142–Zr21"]}, "outcome": "One saddle was found on the path. The step's largest rise is from the adsorbed complex to the products apart.", "values": [{"quantity": "barrier", "definition": "The energy of the saddle less that of the adsorbed complex. The path itself starts 0.42 eV above the latter, and no barrier between those two was calculated.", "eV": {"r²SCAN+rVV10": 1.07, "HSE06-D3(BJ)": 1.25, "rev-vdW-DF2": 1.12, "RPBE": 1.53, "ωB97M-V": 1.07, "r²SCAN+rVV10 on a finer k-mesh": 1.07}, "agreement": "The slab's 4 methods with dispersion span 0.18 eV, or 17% of r²SCAN+rVV10's value.", "zero_point_term_to_add_eV": {"r²SCAN+rVV10": 0.01}}, {"quantity": "saddle's energy from the gas", "definition": "The energy of the saddle less that of the reactants apart. It's negative where the saddle lies below the gas's level.", "eV": {"r²SCAN+rVV10": -0.7, "HSE06-D3(BJ)": -0.44, "rev-vdW-DF2": -0.27, "RPBE": 1.31, "ωB97M-V": -0.67, "r²SCAN+rVV10 on a finer k-mesh": -0.7}, "agreement": "The slab's 4 methods with dispersion agree on the sign, and span 0.43 eV, or 61% of r²SCAN+rVV10's value. RPBE, without dispersion, has the opposite sign to r²SCAN+rVV10."}, {"quantity": "reverse barrier", "definition": "The energy of the saddle less that of the path's end.", "eV": {"r²SCAN+rVV10": 0.19, "HSE06-D3(BJ)": 0.18, "rev-vdW-DF2": 0.17, "RPBE": 0.29, "ωB97M-V": 0.22, "r²SCAN+rVV10 on a finer k-mesh": 0.19}, "agreement": "The slab's 4 methods with dispersion span 0.05 eV, or 26% of r²SCAN+rVV10's value.", "zero_point_term_to_add_eV": {"r²SCAN+rVV10": 0.03}}, {"quantity": "largest rise", "definition": "Each method's own largest rise from one state to a later one, between the reactants and the products, among the states that it calculated. In r²SCAN+rVV10 it's from the adsorbed complex to the products apart.", "eV": {"r²SCAN+rVV10": 2.69, "HSE06-D3(BJ)": 2.62, "rev-vdW-DF2": 2.32, "RPBE": 1.53, "ωB97M-V": 2.64, "r²SCAN+rVV10 on a finer k-mesh": 2.69}, "agreement": "The slab's 4 methods with dispersion span 0.37 eV, or 14% of r²SCAN+rVV10's value."}, {"quantity": "adsorption energy", "definition": "The energy of the adsorbed complex less that of the reactants apart. It's negative where the gas binds. That state is a chemically bound adduct, with Al164–F144 formed. Only places near the reacting sites were searched.", "eV": {"r²SCAN+rVV10": -1.77, "HSE06-D3(BJ)": -1.69, "rev-vdW-DF2": -1.38, "RPBE": -0.22, "ωB97M-V": -1.73, "r²SCAN+rVV10 on a finer k-mesh": -1.77}, "agreement": "The slab's 4 methods with dispersion agree on the sign, and span 0.39 eV, or 22% of r²SCAN+rVV10's value. RPBE, without dispersion, has the same sign as r²SCAN+rVV10."}, {"quantity": "reaction energy", "definition": "The energy of the products apart less that of the reactants apart. It's negative where the step releases energy. The surface after was relaxed from this path's end, and may not be in its lowest form.", "eV": {"r²SCAN+rVV10": 0.92, "HSE06-D3(BJ)": 0.93, "rev-vdW-DF2": 0.94, "RPBE": 1.15, "ωB97M-V": 0.9, "r²SCAN+rVV10 on a finer k-mesh": 0.92}, "agreement": "The slab's 4 methods with dispersion agree on the sign, and span 0.04 eV, or 4% of r²SCAN+rVV10's value. RPBE, without dispersion, has the same sign as r²SCAN+rVV10."}, {"quantity": "reaction energy before anything leaves", "definition": "The energy of the path's end less that of the reactants apart.", "eV": {"r²SCAN+rVV10": -0.89, "HSE06-D3(BJ)": -0.62, "rev-vdW-DF2": -0.44, "RPBE": 1.02, "ωB97M-V": -0.88, "r²SCAN+rVV10 on a finer k-mesh": -0.89}, "agreement": "The slab's 4 methods with dispersion agree on the sign, and span 0.45 eV, or 51% of r²SCAN+rVV10's value. RPBE, without dispersion, has the opposite sign to r²SCAN+rVV10."}, {"quantity": "desorption energy of what leaves", "definition": "The energy of the products apart less that of the path's end. It includes the surface's relaxation afterwards, and no barrier to it was searched for.", "eV": {"r²SCAN+rVV10": 1.81, "HSE06-D3(BJ)": 1.55, "rev-vdW-DF2": 1.38, "RPBE": 0.13, "ωB97M-V": 1.79, "r²SCAN+rVV10 on a finer k-mesh": 1.81}, "agreement": "The slab's 4 methods with dispersion agree on the sign, and span 0.43 eV, or 24% of r²SCAN+rVV10's value. RPBE, without dispersion, has the same sign as r²SCAN+rVV10."}, {"quantity": "reaction energy once the surface has settled", "definition": "The same equation's energy, with the surface after in the lowest form that a separate search found for the ligand on that atom. It was relaxed by DFT, at a cutoff of 570 eV throughout, and no path to it was calculated. This record's doubts don't cover that form. With 2 CH₃, a form with a ligand on a neighbouring atom may lie lower.", "eV": {"r²SCAN+rVV10": 0.61, "rev-vdW-DF2": 0.61, "RPBE": 0.76, "HSE06-D3(BJ)": 0.6, "ωB97M-V": 0.58}, "agreement": "The slab's 4 methods with dispersion agree on the sign, and span 0.03 eV, or 5% of r²SCAN+rVV10's value. RPBE, without dispersion, has the same sign as r²SCAN+rVV10."}], "notes": ["The potential also found a route to the products apart with no saddle, whose top it puts at +0.5 eV, so the gas may be able to leave without crossing this one.", "The bond Al164–F142 is already made at the path's start, so the reagent is chemically bound there, and any barrier to that bond's forming is unknown.", "The first search's path had its top at +0.02 eV from the reactants apart in r²SCAN+rVV10, and a saddle at which none of the step's bonds was clearly changing. So the search was repeated from another seed. This record gives the second path. The first's reaction energy is +1.21 eV.", "No rate is given, since the barrier or the vibrations that were calculated don't support one."], "states": {"about": "All of these are r²SCAN+rVV10's, unless a key names another method. An atom's number is its place in the cell, and a bonded neighbour is any atom within about 1.3 times the sum of the covalent radii, which at a saddle can be a mere contact. Energies count from the surface before the step, with any arriving gas far away. An imaginary wavenumber is from DFT's curvature along a direction that the optimiser's model gave, so its size is a lower limit. Stiff vibrations are the harmonic ones above 1300 cm⁻¹, of the atoms around the reacting bonds alone. A slab's gap and edges are those of the whole thin slab at its k-points, surface states and underside included, so they aren't the material's own. Where a molecule has no bound empty level, its LUMO is a state of its box. The dipole is the whole cell's, and is positive where its positive end is on top.", "in_order": [{"state": "the surface before the step", "is": "a minimum", "lengths_Å": {"F142–Zr21": 1.92}, "bonded_neighbours_Å": {"Zr21": "F141 1.88, F142 1.92, F114 2.12, F111 2.15, F110 2.16, F127 2.17, F128 2.26", "Zr25": "F119 2.03, F133 2.03, F124 2.06, F110 2.06, F116 2.15, C160 2.17", "F142": "Zr21 1.92"}, "bader_charges_e": {"Zr21": 2.88, "Zr25": 2.72, "F142": -0.69}, "gap_eV": {"r²SCAN+rVV10": 2.82, "HSE06-D3(BJ)": 3.88}, "band_edges_from_the_vacuum_eV": {"r²SCAN+rVV10": {"highest_filled": -7.85, "lowest_empty": -5.03}, "HSE06-D3(BJ)": {"highest_filled": -8.56, "lowest_empty": -4.68}}, "dipole_e_Å": 0.2}, {"state": "the arriving gas", "is": "a molecule of AlC₂H₆Cl", "lengths_Å": {"Al164–C166": 1.94}, "stiff_vibrations_per_cm": [1443, 1444, 3025, 3088, 3107], "bonded_neighbours_Å": {"Al164": "C170 1.94, C166 1.94, Cl165 2.11", "C166": "H167 1.09, H169 1.09, H168 1.09, Al164 1.94"}, "bader_charges_e": {"Al164": 2.36, "C166": -0.77}, "homo_lumo_gap_eV": {"r²SCAN+rVV10": 5.82, "HSE06-D3(BJ)": 6.49}}, {"state": "the adsorbed complex", "is": "a minimum off the path, the lowest that was found with the gas whole, which may lie at another site", "energy_eV": -1.77, "lengths_Å": {"Al164–C166": 1.93, "Al164–F144": 1.82, "Cl165–Zr30": 2.57}, "stiff_vibrations_per_cm": [1439, 1443, 3019, 3084, 3107], "bonded_neighbours_Å": {"Zr30": "F147 1.89, F109 2.07, F128 2.07, F134 2.08, F117 2.12, F139 2.17, Cl165 2.57", "F144": "Al164 1.82, Zr24 2.11", "Al164": "F144 1.82, C166 1.93, C170 1.93, Cl165 2.33", "Cl165": "Al164 2.33, Zr30 2.57", "C166": "H167 1.09, H168 1.09, H169 1.09, Al164 1.93"}, "bader_charges_e": {"Zr30": 2.84, "F144": -0.84, "Al164": 2.42, "Cl165": -0.75, "C166": -0.76, "sum over the atoms from the gas": 0.18}, "gap_eV": {"r²SCAN+rVV10": 2.15, "HSE06-D3(BJ)": 3.15}, "dipole_e_Å": 0.33, "other_bonds_since_the_reactants": "Zr30–Cl165 and F144–Al164 formed"}, {"state": "the path's start", "is": "a minimum", "energy_eV": -1.35, "lengths_Å": {"C166–Zr25": 2.76, "Al164–F142": 1.79, "Al164–C166": 1.99, "F142–Zr21": 2.24}, "other_bonds_since_the_reactants": "Zr21–Cl165 and Zr25–H168 formed"}, {"state": "the saddle", "is": "a saddle", "energy_eV": -0.7, "lengths_Å": {"C166–Zr25": 2.36, "Al164–F142": 1.77, "Al164–C166": 2.38, "F142–Zr21": 2.26}, "angles_deg": {"Al164–C166–Zr25": 132, "C166–Al164–F142": 84, "Zr21–F142–Al164": 122}, "imaginary_wavenumber_per_cm": 135, "stiff_vibrations_per_cm": [1415, 1433, 2997, 3151, 3180], "bonded_neighbours_Å": {"Zr21": "F141 1.89, F110 2.04, F114 2.12, F111 2.15, F127 2.16, F128 2.18, F142 2.26, Cl165 2.81", "Zr25": "F119 2.09, F133 2.10, F110 2.16, F116 2.17, F124 2.22, C160 2.21, C166 2.36", "F142": "Al164 1.77, Zr21 2.26", "Al164": "F142 1.77, F146 2.22, C170 1.92, C166 2.38, Cl165 2.24", "C166": "H167 1.09, H169 1.09, H168 1.10, Zr25 2.36, Al164 2.38"}, "bader_charges_e": {"Zr21": 2.87, "Zr25": 2.62, "F142": -0.86, "Al164": 2.45, "C166": -0.58}, "gap_eV": {"r²SCAN+rVV10": 2.33, "HSE06-D3(BJ)": 3.33}, "dipole_e_Å": 0.45, "other_bonds_since_the_reactants": "Zr21–Cl165 and F146–Al164 formed"}, {"state": "the path's end", "is": "a minimum", "energy_eV": -0.89, "lengths_Å": {"C166–Zr25": 2.21, "Al164–F142": 1.75, "Al164–C166": 3.46, "F142–Zr21": 2.36}, "stiff_vibrations_per_cm": [1410, 1424, 2990, 3062, 3088], "bonded_neighbours_Å": {"Zr21": "F141 1.89, F110 2.01, F127 2.12, F111 2.15, F114 2.15, F128 2.15, F142 2.36, Cl165 2.93", "Zr25": "F133 2.12, F119 2.17, F110 2.18, F116 2.24, F124 2.26, C166 2.21, C160 2.22", "F142": "Al164 1.75, Zr21 2.36", "Al164": "F142 1.75, F146 1.81, C170 1.91, Cl165 2.18", "C166": "H168 1.09, H169 1.10, H167 1.10, Zr25 2.21"}, "bader_charges_e": {"Zr21": 2.88, "Zr25": 2.6, "F142": -0.87, "Al164": 2.49, "C166": -0.49}, "gap_eV": {"r²SCAN+rVV10": 2.0, "HSE06-D3(BJ)": 3.01}, "dipole_e_Å": 0.42, "other_bonds_since_the_reactants": "Zr21–Cl165 and F146–Al164 formed"}, {"state": "the surface after the step", "is": "a minimum", "lengths_Å": {"C166–Zr25": 2.19}, "stiff_vibrations_per_cm": [1401, 1405, 2990, 3061, 3084], "bonded_neighbours_Å": {"Zr21": "F141 1.88, F110 2.00, F111 2.01, F114 2.04, F127 2.10, F128 2.10", "Zr25": "F133 2.12, F124 2.17, F119 2.21, F110 2.26, F116 2.29, C166 2.19, C160 2.23", "C166": "H167 1.09, H168 1.10, H169 1.10, Zr25 2.19"}, "bader_charges_e": {"Zr21": 2.88, "Zr25": 2.6, "C166": -0.53}, "gap_eV": {"r²SCAN+rVV10": 2.2, "HSE06-D3(BJ)": 3.21}, "band_edges_from_the_vacuum_eV": {"r²SCAN+rVV10": {"highest_filled": -7.19, "lowest_empty": -4.99}, "HSE06-D3(BJ)": {"highest_filled": -7.85, "lowest_empty": -4.64}}, "dipole_e_Å": 0.24}, {"state": "the leaving gas", "is": "a molecule of AlCH₃ClF", "lengths_Å": {"Al164–F142": 1.64}, "bonded_neighbours_Å": {"F142": "Al164 1.64", "Al164": "F142 1.64, C170 1.92, Cl165 2.09"}, "bader_charges_e": {"F142": -0.89, "Al164": 2.44}, "homo_lumo_gap_eV": {"r²SCAN+rVV10": 6.9, "HSE06-D3(BJ)": 7.41}}]}, "structures": {"about": "Positions in Å of the reacting groups and the atoms that hold them, with the vacuum along +z. The minima and saddles are r²SCAN+rVV10's. The slab is periodic in its plane, so two bonded atoms may be printed a cell apart.", "the path's start": "Zr21 6.06 9.65 17.98; Zr25 2.58 11.95 17.92; F110 4.43 10.97 18.14; F111 6.56 11.47 17.02; F114 7.38 9.13 16.38; F116 3.47 12.90 16.36; F119 0.61 11.53 17.47; F124 2.69 10.39 16.40; F127 4.89 9.18 16.20; F128 6.85 7.64 18.41; F133 1.58 13.74 17.98; F141 7.71 10.08 18.81; F142 4.38 8.26 18.49; F146 3.49 5.26 18.90; C160 3.31 12.81 19.82; Al164 3.61 8.54 20.08; Cl165 5.47 9.73 20.60; C166 2.13 9.76 19.54; H167 1.14 9.58 19.95; H168 2.44 10.76 19.88; H169 2.05 9.63 18.45; C170 3.38 7.07 21.31; H171 2.49 6.48 21.08; H172 4.23 6.39 21.30; H173 3.27 7.45 22.33", "the saddle": "Zr21 6.00 9.62 17.93; Zr25 2.56 11.87 18.03; F110 4.53 11.00 18.24; F111 6.61 11.46 17.01; F114 7.45 9.14 16.45; F116 3.56 12.93 16.43; F119 0.61 11.62 17.32; F124 2.77 10.38 16.40; F127 4.98 9.24 16.07; F128 6.73 7.60 18.33; F133 1.65 13.76 18.12; F141 7.49 10.11 18.99; F142 4.16 8.32 18.15; F146 3.64 5.97 18.82; C160 3.13 12.59 20.05; Al164 3.41 7.99 19.73; Cl165 5.25 8.97 20.56; C166 2.08 9.88 19.20; H167 1.20 9.82 19.83; H168 3.00 9.99 19.78; H169 2.05 9.17 18.37; C170 2.35 7.10 21.06; H171 1.43 6.68 20.63; H172 2.90 6.29 21.52; H173 2.06 7.81 21.84", "the path's end": "Zr21 5.97 9.60 17.94; Zr25 2.59 11.94 18.08; F110 4.51 10.93 18.34; F111 6.57 11.46 17.04; F114 7.46 9.17 16.46; F116 3.54 12.90 16.30; F119 0.62 11.66 17.24; F124 2.79 10.37 16.47; F127 4.97 9.19 16.11; F128 6.62 7.56 18.20; F133 1.54 13.77 18.10; F141 7.44 10.06 19.03; F142 3.97 8.40 18.26; F146 3.83 5.93 18.91; C160 3.58 13.08 19.72; Al164 3.69 7.53 19.75; Cl165 5.42 8.55 20.62; C166 1.83 10.44 19.52; H167 0.98 10.89 20.05; H168 2.59 10.19 20.27; H169 1.46 9.52 19.06; C170 2.21 7.29 20.95; H171 1.27 7.05 20.44; H172 2.45 6.44 21.60; H173 2.04 8.16 21.58"}, "notes_on_the_results": {"doubts": ["The path's start lies 0.42 eV above the adsorbed complex. No path up to it was converged, so a higher saddle may lie there.", "Another proposed path, which might be lower, came to nothing in DFT. The path has a hump, at which no saddle was found.", "One of the potential's lowest adsorbed complexes reacted as DFT relaxed it, by this step or another, so there may be a way with no barrier.", "In the adsorbed complex, from which the barrier counts, the gas is bonded to Zr30 and F144 and not to the reacting site. In r²SCAN+rVV10 0.42 eV of that value is its move from there to the path's start.", "This path leaves the surface 0.31 eV above its lowest form, so its reaction energy, and any rise to its products, overstate what the exchange has to cost."]}, "run_times": ["search for low forms with the learned potential PET-MAD and D3(BJ), 2 runs (163 to 166 atoms): 1,790 to 2,738 s each on 16 vCPUs (AMD EPYC, Intel Xeon).", "r²SCAN+rVV10 relaxation, with the learned potential PET-MAD choosing the steps, 20 runs (160 to 173 atoms): 53 to 669 s each on 16 vCPUs (AMD EPYC, Intel Xeon).", "r²SCAN+rVV10 single point, with a search for lower electronic states, 30 runs (160 to 173 atoms): 111 to 1,084 s each on 16 vCPUs (AMD EPYC, Intel Xeon).", "search for a molecule's low forms with the learned potential OrbMol-v2, 2 runs (7 to 10 atoms): 16 to 21 s each on 8 vCPUs (AMD EPYC).", "search for the step's paths with the learned potential PET-MAD and D3(BJ), 2 runs (173 atoms): 19,387 to 23,698 s each on 16 vCPUs (AMD EPYC).", "r²SCAN+rVV10 relaxation of a molecule in the DFT code, with the learned potential PET-MAD choosing the steps, 4 runs (7 to 10 atoms): 19 to 62 s each on 8 vCPUs (AMD EPYC, Intel Xeon).", "r²SCAN+rVV10 single point of a molecule in the DFT code, with a search for lower electronic states, 11 runs (7 to 10 atoms): 25 to 101 s each on 8 vCPUs (AMD EPYC, Intel Xeon).", "r²SCAN+rVV10 search for saddles and their ends in the DFT code, with the learned potential PET-MAD choosing the steps, 2 runs (173 atoms): 2,421 to 12,710 s each on 16 vCPUs (AMD EPYC).", "rev-vdW-DF2 single point of a molecule in the DFT code, with a search for lower electronic states, 5 runs (7 to 10 atoms): 18 to 84 s each on 8 vCPUs (AMD EPYC, Intel Xeon).", "RPBE single point of a molecule in the DFT code, with a search for lower electronic states, 5 runs (7 to 10 atoms): 11 to 24 s each on 8 vCPUs (AMD EPYC, Intel Xeon).", "HSE06-D3(BJ) single point of a molecule in the DFT code, with a search for lower electronic states, 5 runs (7 to 10 atoms): 32 to 45 s each on 8 vCPUs (AMD EPYC).", "ωB97M-V single point of a molecule in the DFT code, with a search for lower electronic states, 3 runs (7 to 10 atoms): 50 to 149 s each on 8 vCPUs (AMD EPYC, Intel Xeon).", "rev-vdW-DF2 single point, with a search for lower electronic states, 4 runs (160 to 166 atoms): 52 to 304 s each on 16 vCPUs (AMD EPYC, Intel Xeon).", "RPBE single point, with a search for lower electronic states, 4 runs (160 to 166 atoms): 42 to 117 s each on 16 vCPUs (AMD EPYC, Intel Xeon 6975P-C).", "HSE06-D3(BJ) single point, with a search for lower electronic states (163 atoms): 39 s on one H100.", "ωB97M-V single point, with a search for lower electronic states (163 atoms): 72 s on one H100.", "rev-vdW-DF2 single points on 4 structures in the DFT code, with a search for lower electronic states, 2 runs (173 atoms): 411 to 972 s each on 16 vCPUs (AMD EPYC, Intel Xeon).", "RPBE single points on 4 structures in the DFT code, with a search for lower electronic states, 2 runs (173 atoms): 440 to 840 s each on 16 vCPUs (AMD EPYC, Intel Xeon).", "HSE06-D3(BJ) single points on 4 structures in the DFT code, with a search for lower electronic states, 2 runs (173 atoms): 133 to 141 s each on one H100.", "ωB97M-V single points on 4 structures in the DFT code, with a search for lower electronic states, 2 runs (173 atoms): 291 to 360 s each on one H100.", "r²SCAN+rVV10 single points on 4 structures in the DFT code, with a search for lower electronic states, 2 runs (173 atoms): 3,347 to 3,803 s each on 16 vCPUs (AMD EPYC).", "r²SCAN+rVV10 force constants by finite differences in the DFT code, 10 runs (163 to 173 atoms): 1,043 to 3,222 s each on 16 vCPUs (AMD EPYC, Intel Xeon, Intel Xeon 6975P-C).", "r²SCAN+rVV10 force constants by finite differences in the DFT code, 3 runs (7 to 10 atoms): 124 to 255 s each on 8 vCPUs (AMD EPYC, Intel Xeon).", "search for bound states with the learned potential PET-MAD and D3(BJ) (173 atoms): 444 s on 16 vCPUs (Intel Xeon).", "HSE06-D3(BJ) single point, with a search for lower electronic states, 3 runs (160 to 166 atoms): 23 to 35 s each on one H200.", "ωB97M-V single point, with a search for lower electronic states, 3 runs (160 to 166 atoms): 59 to 72 s each on one H200.", "r²SCAN+rVV10 relaxation of a molecule in the DFT code, with the learned potential OrbMol-v2 choosing the steps, 2 runs (7 to 10 atoms): 19 to 20 s each on 16 vCPUs (AMD EPYC).", "a run of the DFT code that needed more memory, 2 runs (7 to 10 atoms): 33 to 47 s each on 8 vCPUs (AMD EPYC).", "ωB97M-V single point of a molecule in the DFT code, with a search for lower electronic states, 2 runs (7 to 10 atoms): 16 to 17 s each on one H200."]}